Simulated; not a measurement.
{"formula": "NiS6F2", "space_group": "C2/m", "property": "refractive index and optical absorption", "method": {"name": "r²SCAN+rVV10 by independent particles, moved to HSE06's gap, without excitons, local fields, phonons or spin–orbit coupling", "program": "dft", "known_error": "We have no test on magnets, and in our tests on 54 other crystals with direct gaps over 1.2 eV, it missed the refractive index measured below the gap by 3% on average."}, "notes": ["In a magnet one shift for all transitions is crude, and those within an ion's own shell, which colour many such crystals, are missing. Local fields would lower the index and the absorption most for light polarised perpendicular to its layers. In our tests on four layered semiconductors, that index less the one within the layers was 0.2 to 0.6 too high, so a large birefringence may be half the real one, and a small one many times too small or of the wrong sign.", "The onsets share the error of HSE06's gap. In our tests on 44 magnetic insulators of 3d metals, HSE06 missed the measured gap, mostly an edge of absorption, by 0.7 eV on average, and was usually too wide.", "The remaining notes are on the crystal's structure and ground state.", "Without a U, the gap in r²SCAN+rVV10 of a compound with moments on an open d shell can be several times too narrow.", "r²SCAN+rVV10 can choose the wrong magnetic order, or give one to a crystal that really has none."], "values": {"refractive_index_at_long_wavelengths": 2.35, "electronic_permittivity": 5.5, "refractive_index_at_589_nm": 2.47, "refractive_index_at_589_nm_by_polarisation": {"along c": 2.16, "along b": 2.48, "along a": 2.73}, "birefringence_at_long_wavelengths": 0.479, "birefringence_at_589_nm": 0.578, "abbe_number": null, "onset_of_direct_absorption_at_1_per_μm_eV": 2.63, "onset_above_band_gap_eV": 0.29, "onset_of_direct_absorption_at_10_per_μm_eV": 3.6, "direct_absorption_at_589_nm_per_μm": 0, "efficiency_of_an_ideal_solar_cell_0.5_μm_thick_by_direct_absorption_percent": 7.6}, "structure": {"cell": {"a": 8.356, "b": 10.704, "c": 3.475, "beta": 92.2}, "sites": [["Ni", "2a", 0, 0, 0], ["S", "4i", 0.2809, 0, 0.1286], ["S", "8j", 0.1111, 0.3466, 0.1308], ["F", "4h", 0, 0.1131, 0.5]], "relaxed_in": "r²SCAN+rVV10", "starting_structure": "a calculated one from the Alexandria database"}, "ground_state": {"method": "r²SCAN+rVV10", "program": "dft", "energy_above_hull_meV_per_atom": 212, "magnetic_order": "antiferromagnetic"}, "notes_on_the_results": {"notes": ["Every transition is moved up by 1.12 eV, which makes the least direct gap 2.51 eV, as in HSE06. The band gap in HSE06 is 2.34 eV, and without phonons nothing is absorbed between the two.", "The transition across r²SCAN+rVV10's least direct gap is forbidden or nearly so: its Kane energy 2|p|²/m is under 0.01 eV. The first transition at that point whose mean Kane energy is 1 eV or more lies 2.67 eV higher.", "Some polarisation reaches 1 per μm at 2.57 eV, and at 3.22 eV all of them do, a spread of 0.64 eV. The first polarisation lies at 19° from a and the last along b, 84° apart. In between, the strongest absorption falls back to 1.3 per μm, at 3.02 eV.", "Up to 10 eV, the mean ε₂, smoothed by 0.1 eV, has peaks of 7.0 at 5.4 eV and 5.7 at 6.8 eV.", "The mean index rises by 0.1358 from 656 to 486 nm, for an Abbe number of 10.8, which doesn't count, since the crystal absorbs at or near those wavelengths.", "Sunlight (AM1.5G) offers 8.4 mA/cm² above the band gap of 2.34 eV, of which a film 500 nm thick on a mirror, with no reflection at its front, absorbs 4.1 by direct transitions. With only the radiative loss of a perfect absorber with that gap, a film's efficiency would be 7.6%."]}, "run_times": {"this_property": ["HSE06 single point with band energies (18 atoms, 3×3×3 k-mesh, bands at 10 k-points, spin-polarised): 43 s on 16 vCPUs (AMD EPYC).", "r²SCAN+rVV10 single point with independent-particle optics (18 atoms, 162 k-points, 141 bands, k·p interpolation between the k-points, spin-polarised): 80 s on 16 vCPUs (AMD EPYC).", "r²SCAN+rVV10 single point with independent-particle optics (18 atoms, 162 k-points, 1 k-point for the optics, 35 empty bands, spin-polarised): 58 s on 16 vCPUs (AMD EPYC).", "Together these used 48 vCPU-minutes."]}}